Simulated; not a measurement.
{"formula": "CsAg2IBr2", "space_group": "P2_1/m", "property": "electric field gradients and quadrupole couplings", "method": {"name": "r²SCAN+rVV10", "program": "dft", "known_error": "In our tests on 74 crystals, 83 quadrupole couplings of various elements lay typically 10% from the measured ones, and within 25% four times in five, though small ones can be far off."}, "notes": ["The gradients are for atoms at rest. Vzz is the tensor's principal value of largest size. A coupling is the size of eQVzz/h, for the isotope's tabulated quadrupole moment Q (Stone, IAEA, INDC(NDS)-0833, 2021). A site's number counts its element's sites in the structure's order.", "Spin–orbit coupling is left out, which can move the gradients at and beside I. In our tests it moved some heavy elements' by next to nothing, and Bi's in Bi₂Se₃ by over half.", "The remaining notes are on the crystal's structure and ground state.", "r²SCAN+rVV10 puts Cu's and Ag's filled d levels too high, so such a compound's gap is typically 1 to 2 eV too narrow, and can close.", "With spin–orbit coupling a gap in r²SCAN+rVV10 is usually too narrow, so it needn't be nearer the real one than the gap without."], "structure": {"cell": {"a": 8.17, "b": 5.982, "c": 8.655, "beta": 108.31}, "sites": [["Cs", "2e", 0.1594, 0.25, 0.3352], ["Ag", "4f", 0.3934, 0.0005, 0.8315], ["I", "2e", 0.7108, 0.25, 0.9206], ["Br", "2e", 0.1002, 0.25, 0.7325], ["Br", "2e", 0.6228, 0.25, 0.43]], "relaxed_in": "r²SCAN+rVV10", "starting_structure": "a calculated one, made by putting other elements into a structure from the Materials Project or the Crystallography Open Database and relaxing it with the learned potential PET-OMat"}, "values": {"sites": {"Cs": {"Vzz_1e21_V_per_m2": 3.32, "asymmetry": 0.56, "isotope": "133Cs", "quadrupole_coupling_size_MHz": 0.276, "highest_NQR_line_MHz": 0.057}, "Ag": {"Vzz_1e21_V_per_m2": 3.44, "asymmetry": 0.64}, "I": {"Vzz_1e21_V_per_m2": 25.8, "asymmetry": 0.39, "isotope": "127I", "quadrupole_coupling_size_MHz": 428, "highest_NQR_line_MHz": 125}, "Br1": {"Vzz_1e21_V_per_m2": 16.7, "asymmetry": 0.66, "Vzz_axis": "at 33° to its shortest bond (to Ag)", "isotope": "79Br", "quadrupole_coupling_size_MHz": 125, "highest_NQR_line_MHz": 66.7}, "Br2": {"Vzz_1e21_V_per_m2": 18.5, "asymmetry": 0.76, "Vzz_axis": "at 34° to its shortest bond (to Ag)", "isotope": "79Br", "quadrupole_coupling_size_MHz": 138, "highest_NQR_line_MHz": 75.6}}}, "ground_state": {"method": "r²SCAN+rVV10", "program": "dft", "energy_above_hull_meV_per_atom": 0, "magnetic_order": "none"}, "notes_on_the_results": {"notes": ["By Löwdin's projections, Br1's p orbital along the axis of Vzz holds 1.77 electrons, and the two across it 1.87 each on average; Br2's p orbital along the axis of Vzz holds 1.76 electrons, and the two across it 1.86 each on average. These counts move charge from anions to cations, so they compare only between sites with like neighbours, and to about 0.03 electron. In our tests an imbalance of under 0.2 electron followed the gradient poorly."]}, "run_times": {"this_property": ["r²SCAN+rVV10 single point with electric field gradients (12 atoms, 96 k-points): 21 s on 16 vCPUs (Intel Xeon).", "r²SCAN+rVV10 single point (12 atoms, 96 k-points): 11 s on 16 vCPUs (AMD EPYC).", "Together these used 8.5 vCPU-minutes."]}}